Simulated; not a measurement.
{"film": "Mo", "face": "Mo(111)", "precursor": "Mo(N(CH3)2)4", "co_reactants": ["O2", "H2"], "about": "A calculated cycle of thermal atomic layer deposition (ALD), in growth on one face of the film itself, so it says nothing of nucleation on another material. Its values are calculated, and use a measurement only where they say so. The precursor and the process may never have been tried, and volatility wasn't calculated. * marks an adsorbed species, (g) a gas and (s) a solid. Formulas show which atoms are joined, and no multiple bonds.", "caveat": "In rev-vdW-DF2's tests of this slab with Cl, CO and an adatom, a finer k-mesh than the energies' moved an energy of adsorption by up to 0.03 eV (1.5%), a wider cell (where the site was the same) by 0.010 eV (0.6%), and more held layers by 0.06 eV (3.7%), where the percentages are of those energies' mean size.", "series": ["Thermal ALD on Mo(111) with O2 and then H2, in which the metal's precursor changes", "Thermal ALD on Mo(111) from Mo(N(CH3)2)4, in which the co-reactant changes", "Thermal ALD from Mo(N(CH3)2)4 and O2 and then H2, in which the film or its face changes"], "conditions": "Mo(N(CH3)2)4 at 10 Pa for 2 s, then O2 at 100 Pa for 10 s, then H2 at 100 Pa for 10 s, each followed by 5 s in vacuum.", "method": {"slab": "The slab was cut from the crystal at rev-vdW-DF2's lattice (a = 3.149 Å), and is 9.7 Å thick, with its lowest 50% of atoms held. In rev-vdW-DF2 its surface energy is 8% above that of the lowest face that was tried, (110).", "dft": "Plane-wave PAW DFT in our DFT code. Each adsorbed fragment and each step was calculated alone on a slab about 11 to 14 Å wide. Learned potentials proposed poses and paths, and rev-vdW-DF2 gave the structures and the adsorbates' harmonic vibrations. r²SCAN+rVV10, optB88-vdW and RPBE are single points on those. optB88-vdW is close kin to rev-vdW-DF2, so their agreement shows little. RPBE has no dispersion, and can leave a molecule unbound on those structures, which acts as a false barrier to its landing, so its kinetics means little for bulky precursors.", "network": "The steps were listed by rule: the loss of each ligand, the scissions of small fragments, chosen transfers of H and of ligands, and the ways to volatile products. A step outside that list may be faster. A metal complex or silane that any of our cycles doses is taken only in the pose in which it lands, even where a step makes it on the face. Some have a form that is lower by 0.2 to about 2 eV, so such a step can be far too slow. A larger ligand breaks down only by the one or two routes that a rough search with the learned potential PET-MAD found easiest, and takes H in one order. That choice matters: for one Ru precursor, adding other cycles' carbon fragments cut the growth 7 to 600 times, and the precursor's own deposition thousands of times.", "rates": "Harmonic transition-state theory, on the adsorbates' own modes less a saddle's lowest, with those under 50 cm⁻¹ raised to that, and ideal gases with their full entropy. There's no tunnelling, and equivalent paths count once. Diffusion and a molecule's landing in its adsorbed state are assumed to have no barrier. An atom joins or leaves a solid, with no barrier, as a bare adatom. On a flat face a lone one usually lies well above the solid, so the last ligand may leave more easily at a real step or island. A metal atom can also do so with one of the face's O, as at a kink, and in a further run with one halogen. Either can give etching, which may or may not be real. Where DFT's layers of a compound film's own elements, or of Al or Zn, gather into islands, atoms also pass straight between those and the solids, which can speed etching as well as growth, though a step's values are a lone adatom's. Other atoms first have to leave theirs.", "simulation": "Our own mean-field rate equations, with 15 sites a nm² and nothing fitted to measurements, ran from the clean face for up to 100 cycles. Residues can go on building up for thousands, so even a growth that isn't marked as still changing may later fall, or stop. By-products never return, one with a metal, Si or B but no C or H leaves no faster than its vapour pressure in that functional allows (where it isn't also a reactant, and the calculated solids and 100 Pa of O2 can make it up; RPBE's is often many powers of ten above the others', and can give false etching), and the face keeps its structure. In a cycle, residues stay on top and block the face, and a solid that their chemical potentials favour is only noted. The precursor was also run by itself, on the steps that all its cycles on this face share, and once more with its metal's carbides, nitrides, oxides and phosphides free to grow and one atomic layer of the film within reach. Any carbon of its own can also become graphite, with no barrier, in a third such run, and in no other. In those three its own O, and its N except on a nitride, are crowded as its other fragments are. No other solid has a surface of its own, so the model can miss the growth of an oxide that ends a real window. The cycles ended sooner only where they repeated exactly, or were very slow to integrate. Any others are marked as still changing if their deposit varied by over 5% plus 0.005 atoms a nm² in the last 30, unless they swing. A swing's mean can depend on the time steps. Bare foreign adatoms that are under 1e-20 a site name no solid, unless the face also holds islands of them, or bare carbon chains.", "crowding": "A fragment's binding weakens as in DFT's layers of it, or of one with the same two or more atoms other than H, and steeply beyond the densest, which a small cell can make too sharp for a large ligand. Any other, and NH3, is raised by the layer's spreading pressure times its van der Waals footprint, and if it's volatile by at most its binding. Any attraction in DFT's layers is left out, unless single atoms gather into islands. A gas with a calculated vapour pressure counts as volatile above 1e-4 Pa, a sharp switch that can itself start or stop the growth. Only this cycle's own layers lend their curves, so another cycle on this face may crowd the same fragment differently. A molecule that may lie on top of the layer takes almost no room, so one that evaporates slowly can pile up past a layer. A metal complex's saddle is raised as its reactants are, and any other by the mean of its two sides. There are no hydrogen bonds between unlike species, so NH3 and H2O are hindered too much. In 5678 of our rev-vdW-DF2 calculations of a fragment or a saddle in a layer of another, made after this rule was chosen, the mean rise was 0.52 eV, and 0.80 eV by this rule, whose mean error was 0.50 eV (77% of the rises' mean size). 40% of those layers were of O, CO, Cl or F, and 75% on pure metals. A full layer can jam, since a step's products need their whole size in it, which can give a false lack of growth. Growth can be very sensitive to those sizes: making one residue 7% smaller cut one cycle's a hundredfold, and giving fragments that differ only in H their own sizes, in place of one, moved some onsets by over 200 K, in several functionals alike. The model also assumes that H crowds only H, that bare metal atoms crowd only each other, that a co-reactant's own O, N, halogen, Si, B, Al or Zn species crowd only each other (but for O beside a halide or oxide precursor), and that all the rest crowd each other. In DFT's layers those groups do crowd each other. The assumption stands in for a real layer's defects and for reactions on top of it, so the groups' amounts can add up to more than a real face holds. One further run has a single group. Where a layer was calculated in two cells, and its lone fragment binds more strongly in the wider one than in the narrower, that gain is left out, as is any smaller repulsion. Here an adsorbed metal atom with two or more O and nothing else is crowded as those O are, since by its footprint it would take the place of a layer of O. DFT's few cells of such oxides among O crowd them less than that, so their escape may be underestimated."}, "checks_against_measurements": ["This model missed our pass mark against published processes (70% of each outcome right, and temperatures within 50 K, better than guessing their median and 75% in order). So did an earlier version, whose cases guided its changes. It ran at its own doses, on flat faces, and is fitted to no case, but wasn't built blind to any. Growth counted, self-limited or not, at any temperature that the paper tried, unless one foreign solid stayed favoured. The figures are rev-vdW-DF2's. Its new cases are too few for a pass. Of 6 processes that grew the metal, it grew it in 3, but all of those are just old cases with one more dose. In 6 that grew an oxide or a nitride, it grew no metal, but nothing else either. For 7 precursors, its temperatures of decomposition were a mean 219 K from the published ones (42% of the absolute temperature; +162 K with its sign), or 120 K (23%; +40 K) if their carbon can become graphite, against 85 K for guessing their median. Many of the published ones are only upper bounds, and one is disputed. On the old cases, which are no test of the changes, it grew the metal in 19 of the 24 that did (RPBE in 4, and rev-vdW-DF2 in 2 if every adsorbate crowds every other), and wrongly in 3 of the 11 that didn't. It was off by 78 K (16%; +58 K) in 18 lowest reported temperatures of growth, against 47 K for guessing, and by 267 K (50%; +255 K) in 8 of decomposition, or 126 K (24%; +37 K) with graphite, against 86 K. Temperatures outside 50 to 650 °C count as those ends, and without graphite 9 of the 15 precursors didn't decompose below 650 °C. Most of the processes that grew the metal burn the ligands of Ru, Rh or Ir, and none confirms the model's growth from a chloride, or of a silicide or an aluminide.", "The model also missed our pass mark on published processes for Co, Cu, Ni, Pt, W and four nitrides, with no silicide or aluminide among them. They were listed beforehand, but the model was then changed after runs on closely related cycles, and a few weren't calculated. In rev-vdW-DF2 it grew the metal in 13 of 15 that did (7 if every adsorbate crowds every other, and 4 in RPBE), though two of those were only a Cu precursor's own decomposition. The count stayed at 13 until more of nitrogen's steps were added, which made it 14, but that came after these results had been seen, so the gain is no test. It grew the metal in just 2 of 12 more that had been set aside as poorer tests. It grew a conducting nitride in 2 of 10 that did, and only from 450 °C. Of 28 that gave an oxide, another nitride or nothing, it wrongly grew the conductor in 11 (4 with that crowding), and nothing in 14. With O₂ or O₃ as the only co-reactant, all 12 processes of Co, Cu, Ni and W really gave oxides, but it gave the metal in 7. It was off by a mean 122 K (23% of the absolute temperature; +89 K with its sign) in 11 lowest reported temperatures of growth, most of all on the nitrides, against 79 K for guessing their median. In 11 temperatures of decomposition, many only bounds and none on Cu or Ni, it was off by 264 K (51%; +264 K), or 135 K (26%; +84 K) with graphite, against 66 K. Those figures count as 650 °C the 2 that didn't grow below that, and the 7 that didn't decompose (1 with graphite).", "Against the tabulated enthalpies of 26 whole reactions of 12 precursors (halides, carbonyls and RuO₄), for each molecule of precursor, the mean absolute error was 1.57 eV (47% of the mean size) in rev-vdW-DF2, 1.59 (47%) in r²SCAN+rVV10, 1.94 (57%) in optB88-vdW and 1.76 (52%) in RPBE. Every one was too far uphill in every method, so the methods' spread doesn't show this error. VASP repeated three of them in all but RPBE, and was a further 0.05 to 0.36 eV uphill (2% to 13% of the error). In rev-vdW-DF2, 93 differences between them of over 0.3 eV (5.1 on average) were 15% off, and 95% had the right sign. So rev-vdW-DF2 missed our pass mark (0.5 eV and 15%). For 3 that burn two precursors' ligands, the mean absolute error was 5.53 eV (8.9% of the mean size) in rev-vdW-DF2, 4.46 (7.1%) in r²SCAN+rVV10, 5.67 (9.1%) in optB88-vdW and 4.88 (7.8%) in RPBE. So rev-vdW-DF2 missed our pass mark (the same).", "Against 15 barriers of small molecules on Ru, Rh, Ir and NiAl, derived from measurements (three are those of functionals that match molecular beams, one of them RPBE), the mean absolute error was 0.41 eV (46% of the mean size) in rev-vdW-DF2, 0.50 (55%) in r²SCAN+rVV10, 0.35 (39%) in optB88-vdW and 0.16 (18%) in RPBE. On average rev-vdW-DF2 put the 7 from the gas 0.56 eV (77%) too low, the 5 splittings on the surface 0.29 eV (31%) too low and the 3 recombinations 0.28 eV (22%) too high. In rev-vdW-DF2, 29 differences between them of over 0.2 eV (0.87 on average) were 58% off, and 86% had the right sign. So rev-vdW-DF2 missed our pass mark (0.2 eV and 25%, with differences under 50% off and 85% right in sign). RPBE met it. Trends between faces are barely tested. No measured case had a halogen, a precursor or a large ligand, or was on Mo or a silicide.", "Against 9 binding energies of H, O and small molecules on Ru, Rh and Ir, derived from measurements, the mean absolute error was 0.33 eV (29% of the mean size) in rev-vdW-DF2, 0.49 (43%) in r²SCAN+rVV10, 0.33 (29%) in optB88-vdW and 0.29 (25%) in RPBE. In rev-vdW-DF2, all of them were too strong. RPBE's error is mostly that of NH₃ and two alkanes, which it binds too weakly or not at all. In rev-vdW-DF2, 7 differences between them of over 0.2 eV (0.61 on average) were 25% off, and 100% had the right sign. So rev-vdW-DF2 missed our pass mark (0.2 eV and 25%, with differences under 50% off and 85% right in sign). Trends between faces are barely tested. No measured case had a halogen, a precursor or a large ligand, or was on Mo or a compound."], "this_network": {"fragments": 73, "steps": {"with a saddle": 144, "dropped, since a fragment of theirs falls apart by itself": 1, "left out for want of a value": 1}, "layers": 17, "left_out": ["Mo(N(CH3)2)4* + H* → Mo(N(CH3)2)3* + HN(CH3)2*"]}, "how_steps_are_given": "Each functional's list is the reaction energy and the barrier (electronic, in eV), and log10 of the rate constant per second at 200, 300 and 400 °C. All are for the bare face, and count from reactants that lie apart, so crowding changes them. A rate is the constant times each reactant's coverage, and a landing's is for one site at its dose's pressure. The bonds and the prefactor are rev-vdW-DF2's, and the prefactor goes with the electronic barrier at 300 °C. The lists of fastest steps rank only scissions, chosen transfers and desorption, and not additions or most other reverse steps, which may be faster.", "cycle": {"simulation": "rev-vdW-DF2's at 375 °C", "outcome": "self-limited growth", "its last cycle's balance for each Mo atom, to two figures, without traces but with side reactions, which an endless supply of gas can make huge": "Mo(N(CH3)2)4(g) + 11 O2(g) → Mo(s) + 0.23 CH3NCH2(g) + 7.2 CO2(g) + 0.38 CO(g) + 3.5 H2(g) + 1.9 N2(g) + 7.9 H2O(g)", "route": "One closed route along that cycle's net flows, for one unit of Mo. Others run beside it, so its net reaction needn't be the balance. On balance this route takes up no H2.", "net": {"reaction": "Mo(N(CH3)2)4(g) + 8 O2(g) → Mo(s) + 8 CO2(g) + 12 H2(g) + 2 N2(g)", "electronic energy, and free energy at 200, 300 and 400 °C with each gas at 1 bar, in eV": {"rev-vdW-DF2": [-28.77, -38.43, -39.98, -41.57], "r²SCAN+rVV10": [-27.41, -37.06, -38.62, -40.21], "optB88-vdW": [-28.92, -38.58, -40.13, -41.72], "RPBE": [-29.34, -38.99, -40.55, -42.13]}, "agreement": "The functionals agree on the sign at 300 °C, where they differ by up to 1.93 eV, or 5% of its mean size.", "by_other_methods": {"about": "Enthalpy at 298 K, partly from measurement. The gases and the solid's free atoms are in each method, in Gaussians, with rev-vdW-DF2's vibrations. The atoms condense by their elements' measured enthalpies of sublimation (CRC Handbook, 2000), and a compound forms from its elements in rev-vdW-DF2. It has no spin–orbit coupling, whose lowering of a heavy atom would put deposition further downhill. No rate or simulation uses it. Against the tabulated enthalpies of 12 reductions of gaseous halides and oxides by H₂, the mean absolute error was 0.46 eV (20% of the mean size) in ωB97M-V, 0.55 (23%) in ωB97M(2) and 0.35 (15%) in CCSD(T). So ωB97M-V missed our pass mark (0.5 eV and 15%). On the 26 reactions by which the slabs' methods were checked, the mean absolute error was 0.72 eV (21% of the mean size) in ωB97M-V, 0.85 (25%) in ωB97M(2) and 0.32 (9.4%) in CCSD(T). On the 3 that burn ligands, the mean absolute error was 1.68 eV (2.7% of the mean size) in ωB97M-V, 1.68 (2.7%) in ωB97M(2) and 0.32 (2.1%) in CCSD(T) (on the 1 that gave a value). No scored case had Rh or Ir.", "enthalpy_at_25_°C_eV": {"CCSD(T)": -33.63, "ωB97M-V": -32.72, "ωB97M(2)": -32.93}}}, "doses": [{"dose": "Mo(N(CH3)2)4", "sum": "Mo(N(CH3)2)4(g) → Mo(s) + 12 H2(g) + 2 N2(g) + 4 C2*", "steps": [{"step": "Mo(N(CH3)2)4(g) → Mo(N(CH3)2)4*", "rev-vdW-DF2": [-3.58, 0.0, 3.7, 3.6, 3.6], "r²SCAN+rVV10": [-4.0, 0.0, 3.7, 3.6, 3.6], "optB88-vdW": [-3.58, 0.0, 3.7, 3.6, 3.6], "RPBE": [-0.41, 0.0, -1.1, -1.6, -2.0]}, {"step": "Mo(N(CH3)2)4* → Mo(N(CH3)2)3* + N(CH3)2*", "rev-vdW-DF2": [-3.11, 0.01, 12.4, 12.4, 12.5], "r²SCAN+rVV10": [-3.28, 0.02, 12.3, 12.4, 12.4], "optB88-vdW": [-3.07, 0.0, 12.5, 12.6, 12.6], "RPBE": [-3.34, 0.0, 12.9, 12.9, 12.8], "bonds_at_the_saddle": "Mo–N 2.57 Å", "log10_prefactor": 12.6}, {"step": "Mo(N(CH3)2)3* → Mo(N(CH3)2)2* + N(CH3)2*", "rev-vdW-DF2": [-0.51, 0.08, 12.1, 12.3, 12.3], "r²SCAN+rVV10": [-0.63, 0.09, 12.0, 12.1, 12.3], "optB88-vdW": [-0.45, 0.07, 12.2, 12.4, 12.4], "RPBE": [-0.52, 0.0, 13.0, 13.0, 13.0], "bonds_at_the_saddle": "Mo–N 2.74 Å", "log10_prefactor": 13.0}, {"step": "Mo(N(CH3)2)2* → Mo(CH3NCH2)(N(CH3)2)* + H*", "rev-vdW-DF2": [-0.17, 0.47, 9.4, 10.0, 10.5], "r²SCAN+rVV10": [-0.28, 0.49, 9.1, 9.8, 10.3], "optB88-vdW": [-0.06, 0.55, 8.6, 9.3, 9.9], "RPBE": [0.01, 0.57, 8.3, 9.1, 9.7], "bonds_at_the_saddle": "C–H 1.57 Å", "log10_prefactor": 14.1}, {"step": "Mo(CH3NCH2)(N(CH3)2)* → Mo(N(CH3)2)* + CH3NCH2*", "rev-vdW-DF2": [-0.05, 0.63, 6.5, 7.7, 8.6], "r²SCAN+rVV10": [-0.04, 0.69, 5.9, 7.2, 8.2], "optB88-vdW": [-0.08, 0.55, 7.3, 8.4, 9.2], "RPBE": [-0.04, 0.48, 8.2, 9.1, 9.8], "bonds_at_the_saddle": "Mo–N 2.76 Å", "log10_prefactor": 13.3}, {"step": "Mo(N(CH3)2)* → Mo(CH3NCH2)* + H*", "rev-vdW-DF2": [-0.02, 0.55, 8.1, 8.9, 9.5], "r²SCAN+rVV10": [-0.1, 0.54, 8.2, 9.0, 9.6], "optB88-vdW": [0.04, 0.63, 7.2, 8.2, 8.9], "RPBE": [0.2, 0.62, 7.4, 8.3, 9.0], "bonds_at_the_saddle": "C–H 1.56 Å", "log10_prefactor": 13.8}, {"step": "Mo(CH3NCH2)* → Mo* + CH3NCH2*", "rev-vdW-DF2": [-0.06, 0.65, 6.1, 7.4, 8.3], "r²SCAN+rVV10": [-0.03, 0.71, 5.5, 6.8, 7.8], "optB88-vdW": [-0.06, 0.61, 6.5, 7.7, 8.5], "RPBE": [0.01, 0.52, 7.5, 8.5, 9.2], "bonds_at_the_saddle": "Mo–N 2.76 Å", "log10_prefactor": 13.1}, {"step": "N(CH3)2* → CH3NCH2* + H*", "times": "2", "rev-vdW-DF2": [-0.3, 0.61, 7.2, 8.2, 8.8], "r²SCAN+rVV10": [-0.33, 0.66, 6.7, 7.7, 8.5], "optB88-vdW": [-0.26, 0.68, 6.5, 7.6, 8.4], "RPBE": [-0.24, 0.64, 6.9, 7.9, 8.6], "bonds_at_the_saddle": "C–H 1.55 Å", "log10_prefactor": 13.6}, {"step": "CH3NCH2* → CH3NCH* + H*", "times": "4", "rev-vdW-DF2": [-0.12, 0.51, 9.1, 9.9, 10.4], "r²SCAN+rVV10": [-0.21, 0.52, 9.0, 9.8, 10.3], "optB88-vdW": [-0.04, 0.55, 8.7, 9.5, 10.1], "RPBE": [0.03, 0.49, 9.3, 10.1, 10.5], "bonds_at_the_saddle": "C–H 1.62 Å", "log10_prefactor": 14.3}, {"step": "CH3NCH* → CH3NC* + H*", "times": "4", "rev-vdW-DF2": [-0.39, 0.32, 10.4, 10.8, 11.1], "r²SCAN+rVV10": [-0.42, 0.34, 10.2, 10.7, 11.0], "optB88-vdW": [-0.38, 0.37, 9.9, 10.4, 10.8], "RPBE": [-0.42, 0.34, 10.2, 10.7, 11.0], "bonds_at_the_saddle": "C–H 1.44 Å", "log10_prefactor": 13.7}, {"step": "CH3NC* → CH2NC* + H*", "times": "4", "rev-vdW-DF2": [-0.07, 0.69, 6.4, 7.5, 8.2], "r²SCAN+rVV10": [-0.15, 0.68, 6.6, 7.6, 8.3], "optB88-vdW": [-0.03, 0.78, 5.5, 6.7, 7.6], "RPBE": [0.06, 0.85, 4.8, 6.1, 7.1], "bonds_at_the_saddle": "C–H 1.49 Å", "log10_prefactor": 13.6}, {"step": "CH2NC* → CHNC* + H*", "times": "4", "rev-vdW-DF2": [-0.32, 0.39, 10.1, 10.6, 10.9], "r²SCAN+rVV10": [-0.38, 0.38, 10.1, 10.6, 11.0], "optB88-vdW": [-0.3, 0.44, 9.6, 10.1, 10.6], "RPBE": [-0.4, 0.35, 10.5, 10.9, 11.2], "bonds_at_the_saddle": "C–H 1.51 Å", "log10_prefactor": 14.0}, {"step": "CHNC* → CN* + CH*", "times": "4", "rev-vdW-DF2": [-0.98, 0.66, 6.6, 7.7, 8.6], "r²SCAN+rVV10": [-1.08, 0.63, 6.9, 8.0, 8.8], "optB88-vdW": [-0.92, 0.7, 6.1, 7.3, 8.2], "RPBE": [-0.73, 0.83, 4.8, 6.2, 7.3], "bonds_at_the_saddle": "N–C 1.79 Å", "log10_prefactor": 13.5}, {"step": "CN* → C* + N*", "times": "4", "rev-vdW-DF2": [-0.18, 0.78, 5.0, 6.4, 7.4], "r²SCAN+rVV10": [-0.16, 0.86, 4.1, 5.7, 6.8], "optB88-vdW": [-0.2, 0.79, 5.0, 6.4, 7.4], "RPBE": [-0.17, 0.79, 4.9, 6.3, 7.3], "bonds_at_the_saddle": "C–N 1.98 Å", "log10_prefactor": 13.3}, {"step": "CH* → C* + H*", "times": "4", "rev-vdW-DF2": [0.03, 0.78, 6.3, 7.5, 8.4], "r²SCAN+rVV10": [-0.04, 0.78, 6.2, 7.5, 8.4], "optB88-vdW": [0.02, 0.84, 5.6, 7.0, 7.9], "RPBE": [0.0, 0.78, 6.3, 7.5, 8.4], "bonds_at_the_saddle": "C–H 1.49 Å", "log10_prefactor": 14.4}, {"step": "2 H* → H2*", "times": "12", "rev-vdW-DF2": [0.9, 1.0, 2.9, 4.7, 6.0], "r²SCAN+rVV10": [1.05, 1.12, 1.6, 3.7, 5.1], "optB88-vdW": [0.91, 1.03, 2.6, 4.5, 5.8], "RPBE": [0.9, 1.0, 2.9, 4.7, 6.0], "bonds_at_the_saddle": "H–H 1.21 Å", "log10_prefactor": 13.5}, {"step": "H2* → H2(g)", "times": "12", "rev-vdW-DF2": [0.22, 0.22, 12.4, 12.7, 12.9], "r²SCAN+rVV10": [0.3, 0.3, 11.6, 12.0, 12.3], "optB88-vdW": [0.19, 0.19, 12.8, 13.0, 13.1], "RPBE": [0.03, 0.03, 13.0, 13.1, 13.1], "log10_prefactor": 14.7}, {"step": "2 N* → N2*", "times": "2", "rev-vdW-DF2": [1.75, 1.91, -6.9, -3.4, -0.9], "r²SCAN+rVV10": [1.78, 1.98, -7.8, -4.1, -1.5], "optB88-vdW": [1.78, 1.94, -7.2, -3.7, -1.1], "RPBE": [1.71, 1.89, -6.8, -3.3, -0.8], "bonds_at_the_saddle": "N–N 1.68 Å", "log10_prefactor": 13.3}, {"step": "N2* → N2(g)", "times": "2", "rev-vdW-DF2": [1.41, 1.41, 1.6, 4.1, 5.9], "r²SCAN+rVV10": [1.54, 1.54, 0.1, 2.9, 4.9], "optB88-vdW": [1.26, 1.26, 3.2, 5.4, 7.0], "RPBE": [0.43, 0.43, 12.0, 12.7, 13.1], "log10_prefactor": 16.5}, {"step": "Mo* → Mo(s)", "reaction_energy_eV": {"rev-vdW-DF2": -0.21, "r²SCAN+rVV10": -0.24, "optB88-vdW": -0.19, "RPBE": -0.17}}, {"step": "CCO* → C2* + O*", "times": "4", "rev-vdW-DF2": [-1.1, 0.66, 6.5, 7.6, 8.5], "r²SCAN+rVV10": [-1.18, 0.64, 6.6, 7.8, 8.6], "optB88-vdW": [-1.12, 0.63, 6.7, 7.9, 8.7], "RPBE": [-0.87, 0.75, 5.5, 6.8, 7.8], "bonds_at_the_saddle": "C–O 1.70 Å", "log10_prefactor": 13.4}, {"step": "C* + O* → CO*", "times": "4", "rev-vdW-DF2": [0.9, 1.55, -2.9, -0.1, 1.9], "r²SCAN+rVV10": [0.99, 1.65, -4.0, -1.0, 1.2], "optB88-vdW": [0.9, 1.55, -3.0, -0.1, 1.9], "RPBE": [0.62, 1.44, -1.8, 0.8, 2.7], "bonds_at_the_saddle": "C–O 1.76 Å", "log10_prefactor": 13.5}, {"step": "CO* + C* → CCO*", "times": "4", "rev-vdW-DF2": [-0.58, 0.14, 10.9, 11.2, 11.4], "r²SCAN+rVV10": [-0.63, 0.12, 11.2, 11.4, 11.6], "optB88-vdW": [-0.54, 0.15, 10.9, 11.2, 11.4], "RPBE": [-0.52, 0.14, 11.0, 11.3, 11.5], "bonds_at_the_saddle": "C–C 2.15 Å", "log10_prefactor": 12.5}]}, {"dose": "O2", "sum": "8 O2(g) + 4 C2* → 8 CO2(g)", "steps": [{"step": "O2(g) → 2 O*", "times": "8", "note": "No minimum was found for O2*, whose pieces stand for it.", "rev-vdW-DF2": [-7.51, 0.0, 5.2, 5.1, 5.1], "r²SCAN+rVV10": [-7.72, 0.0, 5.2, 5.1, 5.1], "optB88-vdW": [-7.55, 0.0, 5.2, 5.1, 5.1], "RPBE": [-6.36, 0.0, 5.2, 5.1, 5.1]}, {"step": "C2* + O* → CCO*", "times": "4", "rev-vdW-DF2": [1.1, 1.76, -5.7, -2.5, -0.2], "r²SCAN+rVV10": [1.18, 1.82, -6.4, -3.0, -0.7], "optB88-vdW": [1.12, 1.76, -5.7, -2.5, -0.2], "RPBE": [0.87, 1.62, -4.3, -1.2, 0.9], "bonds_at_the_saddle": "C–O 1.70 Å", "log10_prefactor": 13.0}, {"step": "CCO* → CO* + C*", "times": "4", "rev-vdW-DF2": [0.58, 0.72, 5.8, 7.1, 8.0], "r²SCAN+rVV10": [0.63, 0.75, 5.5, 6.9, 7.8], "optB88-vdW": [0.54, 0.69, 6.2, 7.4, 8.3], "RPBE": [0.52, 0.65, 6.6, 7.7, 8.6], "bonds_at_the_saddle": "C–C 2.15 Å", "log10_prefactor": 13.5}, {"step": "C* + O* → CO*", "times": "4", "values": "as above"}, {"step": "CO* + O* → CO2*", "times": "8", "rev-vdW-DF2": [0.59, 1.16, 0.4, 2.6, 4.1], "r²SCAN+rVV10": [0.58, 1.12, 0.9, 2.9, 4.4], "optB88-vdW": [0.52, 1.18, 0.2, 2.4, 4.0], "RPBE": [0.25, 1.17, 0.3, 2.5, 4.0], "bonds_at_the_saddle": "O–C 1.57 Å", "log10_prefactor": 12.8}, {"step": "CO2* → CO2(g)", "times": "8", "rev-vdW-DF2": [2.0, 2.0, -4.9, -1.3, 1.3], "r²SCAN+rVV10": [2.23, 2.23, -7.4, -3.3, -0.4], "optB88-vdW": [2.03, 2.03, -5.2, -1.5, 1.1], "RPBE": [1.29, 1.29, 2.6, 5.0, 6.6], "log10_prefactor": 16.4}]}]}, "competing_reactions": {"fastest_steps_of_each_reactant_and_ligand": {"Mo(N(CH3)2)4*": [{"step": "Mo(N(CH3)2)4* → Mo(N(CH3)2)3* + N(CH3)2*", "values": "as above"}, {"step": "Mo(N(CH3)2)4* → Mo(CH3NCH2)(N(CH3)2)3* + H*", "rev-vdW-DF2": [-1.06, 0.31, 11.3, 11.5, 11.7], "r²SCAN+rVV10": [-1.22, 0.33, 11.1, 11.4, 11.5], "optB88-vdW": [-0.95, 0.33, 11.2, 11.4, 11.6], "RPBE": [-0.78, 0.28, 11.7, 11.8, 11.9], "bonds_at_the_saddle": "C–H 1.52 Å", "log10_prefactor": 14.3}, {"step": "Mo(N(CH3)2)4* + O* → Mo(CH3NCH2)(N(CH3)2)3* + OH*", "rev-vdW-DF2": [-0.44, 0.73, 6.8, 7.8, 8.5], "r²SCAN+rVV10": [-0.58, 0.69, 7.2, 8.1, 8.8], "optB88-vdW": [-0.34, 0.71, 7.0, 8.0, 8.7], "RPBE": [-0.38, 0.73, 6.7, 7.8, 8.5], "bonds_at_the_saddle": "C–H 1.41 Å, H–O 1.25 Å", "log10_prefactor": 14.2}, {"step": "Mo(N(CH3)2)4* → Mo(N(CH3)2)4(g)", "rev-vdW-DF2": [3.58, 3.58, -16.0, -9.5, -4.9], "r²SCAN+rVV10": [4.0, 4.0, -20.5, -13.2, -8.1], "optB88-vdW": [3.58, 3.58, -16.0, -9.5, -4.9], "RPBE": [0.41, 0.41, 13.0, 13.1, 13.1], "log10_prefactor": 22.0}], "H2*": [{"step": "H2* → H2(g)", "values": "as above"}, {"step": "H2* → 2 H*", "rev-vdW-DF2": [-0.9, 0.1, 12.6, 12.6, 12.7], "r²SCAN+rVV10": [-1.05, 0.07, 12.9, 12.9, 12.9], "optB88-vdW": [-0.91, 0.12, 12.4, 12.5, 12.5], "RPBE": [-0.9, 0.1, 12.6, 12.6, 12.7], "bonds_at_the_saddle": "H–H 1.21 Å", "log10_prefactor": 13.5}], "N(CH3)2*": [{"step": "N(CH3)2* → CH3NCH2* + H*", "values": "as above"}]}, "the_precursor_alone": {"about": "One dose and purge of the precursor on the clean face at 400 °C, in rev-vdW-DF2's simulation.", "gases_given_off_less_taken_up_per_nm2": {"H2(g)": 17, "N2(g)": 2.8, "Mo(N(CH3)2)4(g)": -1.5, "CH3NCH2(g)": 0.35}, "left_on_each_nm2": {"C2*": 5.7, "Mo*": 0.97, "N*": 0.13, "C*": 0.051}, "one_of_its_routes": "Mo(N(CH3)2)4(g) → Mo(s) + 12 H2(g) + 2 N2(g) + 4 C2*", "steps": [{"step": "Mo(N(CH3)2)4(g) → Mo(N(CH3)2)4*", "values": "as above"}, {"step": "Mo(N(CH3)2)4* → Mo(N(CH3)2)3* + N(CH3)2*", "values": "as above"}, {"step": "Mo(N(CH3)2)3* → Mo(N(CH3)2)2* + N(CH3)2*", "values": "as above"}, {"step": "Mo(N(CH3)2)2* → Mo(CH3NCH2)(N(CH3)2)* + H*", "values": "as above"}, {"step": "Mo(CH3NCH2)(N(CH3)2)* → Mo(N(CH3)2)* + CH3NCH2*", "values": "as above"}, {"step": "Mo(N(CH3)2)* → Mo(CH3NCH2)* + H*", "values": "as above"}, {"step": "Mo(CH3NCH2)* → Mo* + CH3NCH2*", "values": "as above"}, {"step": "N(CH3)2* → CH3NCH2* + H*", "times": "2", "values": "as above"}, {"step": "CH3NCH2* → CH3NCH* + H*", "times": "4", "values": "as above"}, {"step": "CH3NCH* → CH3NC* + H*", "times": "4", "values": "as above"}, {"step": "CH3NC* → CH2NC* + H*", "times": "4", "values": "as above"}, {"step": "CH2NC* → CHNC* + H*", "times": "4", "values": "as above"}, {"step": "CHNC* → CN* + CH*", "times": "4", "values": "as above"}, {"step": "CN* → C* + N*", "times": "4", "values": "as above"}, {"step": "CH* → C* + H*", "times": "4", "values": "as above"}, {"step": "2 C* → C2*", "times": "4", "rev-vdW-DF2": [-0.78, 1.27, -0.8, 1.6, 3.3], "r²SCAN+rVV10": [-0.82, 1.28, -0.8, 1.6, 3.2], "optB88-vdW": [-0.76, 1.18, 0.2, 2.4, 4.0], "RPBE": [-0.76, 1.16, 0.5, 2.6, 4.2], "bonds_at_the_saddle": "C–C 3.21 Å", "log10_prefactor": 12.8}, {"step": "2 H* → H2*", "times": "12", "values": "as above"}, {"step": "H2* → H2(g)", "times": "12", "values": "as above"}, {"step": "2 N* → N2*", "times": "2", "values": "as above"}, {"step": "N2* → N2(g)", "times": "2", "values": "as above"}, {"step": "Mo* → Mo(s)", "values": "as above"}]}, "by_thermodynamics": {"about": "Each reactant's most favourable overall reaction by itself or with the film, whatever its rate, among the calculated solids and this network's gases, by rev-vdW-DF2's free energy at 300 °C.", "Mo(N(CH3)2)4": {"reaction": "23 Mo(s) + Mo(N(CH3)2)4(g) → 8 Mo2C(s) + 4 Mo2N(s) + 12 H2(g)", "electronic energy, and free energy at 200, 300 and 400 °C with each gas at 1 bar, in eV": {"rev-vdW-DF2": [-6.61, -15.47, -16.73, -18.03], "r²SCAN+rVV10": [-4.98, -13.84, -15.09, -16.4], "optB88-vdW": [-6.14, -14.99, -16.25, -17.55], "RPBE": [-2.38, -11.24, -12.49, -13.79]}, "agreement": "The functionals agree on the sign at 300 °C, where they differ by up to 4.24 eV, or 28% of its mean size."}, "O2": {"reaction": "Mo(s) + O2(g) → MoO2(s)", "electronic energy, and free energy at 200, 300 and 400 °C with each gas at 1 bar, in eV": {"rev-vdW-DF2": [-6.27, -5.32, -5.13, -4.94], "r²SCAN+rVV10": [-6.48, -5.53, -5.34, -5.15], "optB88-vdW": [-6.56, -5.61, -5.42, -5.23], "RPBE": [-5.19, -4.23, -4.04, -3.86]}, "agreement": "The functionals agree on the sign at 300 °C, where they differ by up to 1.38 eV, or 28% of its mean size."}, "H2": "none"}, "decomposition_in_the_gas": {"method": "Single points in Gaussian bases in our DFT code, on PBE0-D3(BJ) structures, for the single steps that a search with the learned potential OrbMol-v2 found likeliest. Saddles have transition-state theory's rates, and bonds that break without one a ceiling, from rejoining at every collision. The rates are for 10 Pa of the vapour in 100 Pa of N2, and are forward ones alone, so less is lost where the products rejoin. Surfaces, chains and routes of several steps aren't counted, and can be far faster. Against 5 measured rates of silanes' and aluminium alkyls' eliminations at high pressure, the rates were off by a mean factor of 18.1 in ωB97M-V, 19.8 in PBE0-D3(BJ) and 86.0 in r²SCAN-D4. As free-energy barriers, in ωB97M-V, 8 differences between them of over 0.2 eV (0.68 on average) were 29% off, and 100% had the right sign. So ωB97M-V missed our pass mark (tenfold, with differences under 50% off and 85% right in sign). No transition metal's rate was checked, nor the slowing at low pressure. These rates aren't in the simulation.", "Mo(N(CH3)2)4": {"fastest_at_400_°C": "Mo(N(CH3)2)4 → Mo(N(CH3)2)3(CH3N) + CH3", "log10 of a ceiling on the calculated channels' forward rate per second at 200, 300 and 400 °C": {"ωB97M-V": [-1.0, 2.5, 5.1], "PBE0-D3(BJ)": [0.7, 4.1, 6.2], "r²SCAN-D4": [4.8, 6.6, 6.8], "ωB97M(2)": [0.7, 4.1, 6.2]}}, "O2": {"fastest_at_400_°C": "O2 → 2 O", "log10 of a ceiling on the calculated channels' forward rate per second at 200, 300 and 400 °C": {"ωB97M-V": [-48.3, -38.7, -32.0], "PBE0-D3(BJ)": [-49.1, -39.4, -32.5], "r²SCAN-D4": [-51.4, -41.2, -34.1], "ωB97M(2)": [-47.9, -38.4, -31.7], "CCSD(T)": [-45.8, -36.6, -30.2]}}, "H2": {"fastest_at_400_°C": "H2 → 2 H", "log10 of a ceiling on the calculated channels' forward rate per second at 200, 300 and 400 °C": {"ωB97M-V": [-39.8, -31.6, -25.8], "PBE0-D3(BJ)": [-38.0, -30.1, -24.5], "r²SCAN-D4": [-39.4, -31.3, -25.6], "ωB97M(2)": [-39.8, -31.6, -25.8], "CCSD(T)": [-40.2, -31.9, -26.1]}}}}, "simulated_growth": {"about": "Simulated every 25 °C. Growth is the metal's atoms a nm² in the last cycle, and counts from 0.15. It's unlimited, as in chemical vapour deposition, if it's over 30 or if a dose of the precursor by itself still deposits over a quarter as much after 200 to 1,900 s of it, on the shared steps, which lack any traps or routes that this cycle's add. That deposit may then still be changing, by tenfold or more. What one reactant deposits otherwise is named at about that share, and etching is a net loss of the metal. Such rates assume an endless supply of gas. Self-limited growth needn't be saturated, since the cycle may clear the residues that stop a reactant by itself. A window is where growth is self-limited, the metal's share of the deposit is within 9 at.% of the film's, the precursor doesn't go on depositing with its residues, and no foreign solid is named. One is named only if it's favoured at the end of every dose (in unlimited growth, of the precursor's), among the elements and the incomplete set of compounds, nearly all binary, that were calculated. The face also has to hold over one atom a nm² of each of its foreign elements, even if only in whole ligands, so a solid may be favoured within a window too. Of several, the one that gains most for each of its atoms is named, though another may be more stable. All four functionals put every checked deposition from a halide, a carbonyl or RuO4 too far uphill, by about half of its enthalpy's mean size, so a lack of growth, or etching, may be false even where they agree.", "doubt": "The precursor's carbon has no sink in the model's main runs, so any that stays shuts the face, and limits the growth by assumption. A lack of deposition by the precursor alone, or a window's upper end, is therefore no sign that it's stable. In the other limit, if its carbon can also become graphite with no barrier, which may be too easy, the precursor alone first goes on depositing at 225 °C in rev-vdW-DF2. Only bare C atoms and chains become graphite, so any other fragments can jam the face, and delay that by over 100 K. MoO3 leaves as fast as its vapour pressure in the model allows at 625 to 650 °C in rev-vdW-DF2; 300 to 375 °C in RPBE. That rate is an upper bound, and the pressure can be several powers of ten off, so any etching, onset or end of growth there is unsure. Up to 400 °C the film is etched as MoO3 in only some functionals (325 to 400 °C in RPBE), so that may be their error. At 325 °C that gas's vapour pressure is about 1e-17 Pa in rev-vdW-DF2, 1e-21 Pa in r²SCAN+rVV10, 1e-19 Pa in optB88-vdW and 1e-6 Pa in RPBE. Near or below the simulated amounts of N* and O*, DFT's layers rebuild the face or react, so their saturation is unsure, and a real face may go on reacting. Whether rev-vdW-DF2 has a window rests on which adsorbates are assumed to crowd each other.", "rev-vdW-DF2": {"outcomes": {"50 to 275 °C": "no growth of Mo, with solid MoO2 favoured", "300 to 325 °C": "self-limited growth, with solid MoO2 favoured", "350 to 650 °C": "self-limited growth"}, "°C": [100, 150, 200, 250, 300, 350, 400], "Mo in a cycle": [0, 0, 0, 0, 1.2, 1.4, 1.6], "Mo from the precursor alone, with no sink for its carbon": [0, 0, 0.0052, 0.016, 0.0051, 0, 0], "Mo from the precursor alone, if its residues can form solids, and its carbon graphite, with no barrier": [0.013, 0.007, 0.056, 0.54, 3.3, 11, 14], "C left in broken ligands by its first dose": [9.5, 8.7, 7.9, 7.2, 7.8, 10, 11], "at_275_°C_where_the_cycles_give_no_growth": {"left_on_each_nm2": {"O*": 12, "MoO3*": 3.4, "MoO2*": 0.81}, "most_limiting_step": "The face is still slowly filling with C, of which the doses remove less than they bring."}}, "r²SCAN+rVV10": {"outcomes": {"50 to 325 °C": "no growth of Mo, with solid MoO2 favoured", "350 °C": "self-limited growth, with solid MoO2 favoured", "375 to 650 °C": "self-limited growth"}, "°C": [100, 150, 200, 250, 300, 350, 400], "Mo in a cycle": [0, 0, 0, 0, 0, 1.2, 1.4], "Mo from the precursor alone, with no sink for its carbon": [0, 0, 0, 0, 0.0067, 0, 0], "Mo from the precursor alone, if its residues can form solids, and its carbon graphite, with no barrier": [0.023, 0.0077, 0.015, 0.21, 1.6, 6.7, 12], "C left in broken ligands by its first dose": [8.6, 8.6, 8.4, 7.8, 8.0, 9.1, 11], "at_325_°C_where_the_cycles_give_no_growth": {"left_on_each_nm2": {"O*": 11, "MoO2*": 2.8, "MoO(N(CH3)2)*": 2.7, "MoO3*": 2.4}, "most_limiting_step": "Mo(N(CH3)2)* → Mo(CH3NCH2)* + H*, in the dose and purge of Mo(N(CH3)2)4. Its barrier on the bare face is 0.54 eV. Made ten times faster both ways, it raises the growth a few cycles later from 0.051 to 1.3, the most of 28 tried that pile up no residue. Over the last 20 of 200 more cycles the mean growth is 1.3 with that haste, and 0.054 without."}}, "optB88-vdW": {"outcomes": {"50 to 300 °C": "no growth of Mo, with solid MoO2 favoured", "325 to 350 °C": "self-limited growth, with solid MoO2 favoured", "375 to 650 °C": "self-limited growth"}, "°C": [100, 150, 200, 250, 300, 350, 400], "Mo in a cycle": [0, 0, 0, 0, 0, 2.4, 2.4], "Mo from the precursor alone, with no sink for its carbon": [0, 0, 0, 0.028, 0.012, 0, 0], "Mo from the precursor alone, if its residues can form solids, and its carbon graphite, with no barrier": [0.049, 0.044, 0.053, 0.33, 1.7, 9.3, 42], "C left in broken ligands by its first dose": [9.7, 9.0, 8.7, 7.3, 7.7, 9.5, 11]}, "RPBE": {"outcomes": {"50 to 300 °C": "no growth of Mo, with solid Mo4O11 favoured", "325 °C": "etching, with solid Mo4O11 favoured", "350 to 650 °C": "etching"}, "°C": [100, 150, 200, 250, 300, 350, 400], "Mo in a cycle": [0, 0, 0, 0, -0.1, -2.6, -5.8], "Mo from the precursor alone, with no sink for its carbon": [0, 0, 0, 0, 0, 0, 0], "Mo from the precursor alone, if its residues can form solids, and its carbon graphite, with no barrier": [0, 0, 0, 0, 0, 0, 0], "C left in broken ligands by its first dose": [3.7, 2.8, 1.5, 0.78, 0.59]}, "rev-vdW-DF2, if every adsorbate crowds every other": {"50 to 150 °C": "no growth of Mo, with solid C favoured", "175 to 425 °C": "no growth of Mo, with solid C favoured; the precursor by itself deposits more if its residues can form MoC", "450 to 550 °C": "no growth of Mo, with solid MoO2 favoured; the precursor by itself deposits more if its residues can form MoC", "575 to 600 °C": "self-limited growth, with solid Mo2C favoured", "625 to 650 °C": "self-limited growth"}}, "one_simulated_cycle": {"about": "Cycle 100 of rev-vdW-DF2's simulation at 375 °C, on each nm². Only the largest amounts are given.", "doses": [{"dose": "Mo(N(CH3)2)4", "gases_given_off_less_taken_up": {"H2(g)": 18, "N2(g)": 2.9, "Mo(N(CH3)2)4(g)": -1.5, "CO(g)": 0.58, "CH3NCH2(g)": 0.35, "CO2(g)": 0.042}, "left_after_its_purge": {"C2*": 5.5, "MoO2*": 3.0, "O*": 1.4, "MoO3*": 1.1, "Mo*": 0.84, "N*": 0.42}}, {"dose": "O2", "gases_given_off_less_taken_up": {"O2(g)": -17, "CO2(g)": 11}, "left_after_its_purge": {"O*": 12, "MoO3*": 3.1, "MoO2*": 1.0, "Mo*": 0.84, "N*": 0.42}}, {"dose": "H2", "gases_given_off_less_taken_up": {"H2(g)": -12, "H2O(g)": 12}, "left_after_its_purge": {"MoO2*": 3.2, "O*": 1.5, "MoO3*": 1.2, "Mo*": 0.84, "N*": 0.42}}]}, "simulated_window_up_to_400_°C": {"rev-vdW-DF2": "350 to 400 °C", "r²SCAN+rVV10": "375 to 400 °C", "optB88-vdW": "375 to 400 °C", "RPBE": "none", "agreement": "The functionals disagree on whether there is one.", "rev-vdW-DF2, if every adsorbate crowds every other": "none", "rev-vdW-DF2, if the steps whose tops weren't found have no barrier": "350 to 400 °C", "what the precursor's own deposition leaves of each window if its carbon can also become graphite with no barrier": {"rev-vdW-DF2": "none", "r²SCAN+rVV10": "none", "optB88-vdW": "none"}, "caveat": "Within rev-vdW-DF2's window, a long dose of the precursor by itself favours solid MoC. It might go on decomposing on that solid, which the model can't show, so a real window may end far lower.", "solids_within_a_cycle": "At 375 °C rev-vdW-DF2 favours solid MoC after Mo(N(CH3)2)4, by 0.30 eV an atom; and MoO2 after O2, by 1.53 eV an atom. The model keeps such atoms on top, for another dose to remove, so a real film may be less pure, or that solid.", "self-limited growth, without the window's other conditions": {"rev-vdW-DF2": "300 to 400 °C", "r²SCAN+rVV10": "350 to 400 °C", "optB88-vdW": "325 to 400 °C", "RPBE": "none"}}}